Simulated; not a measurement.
{"formula": "C13H16AgBrN2", "space_group": "P-1", "property": "band gap", "method": {"name": "HSE06, without phonons or spin–orbit coupling, but for the values that name the coupling", "program": "dft", "known_error": "In our tests on crystals of molecules or rare-gas atoms, HSE06's gap was 2 to 4.6 eV narrower than our G₀W₀'s and 3.8 narrower than one measured band gap, though 0.3 above one edge of absorption."}, "notes": ["Coordinates of k are in the reciprocal axes of the conventional cell."], "structure": {"cell": {"a": 8.039, "b": 9.325, "c": 10.105, "alpha": 84.2, "beta": 72.64, "gamma": 67.39}, "sites": [["Ag", "2i", 0.2432, 0.0962, 0.105], ["C", "2i", 0.0008, 0.2859, 0.1916], ["C", "2i", 0.0083, 0.1288, 0.6463], ["C", "2i", 0.0157, 0.2687, 0.434], ["C", "2i", 0.0774, 0.803, 0.4577], ["C", "2i", 0.1103, 0.6267, 0.018], ["C", "2i", 0.183, 0.1275, 0.6427], ["C", "2i", 0.1877, 0.2769, 0.4298], ["C", "2i", 0.238, 0.5368, 0.6553], ["C", "2i", 0.2644, 0.8075, 0.4503], ["C", "2i", 0.2736, 0.5084, 0.7802], ["C", "2i", 0.2772, 0.0456, 0.7513], ["C", "2i", 0.2699, 0.2024, 0.5339], ["C", "2i", 0.2777, 0.3678, 0.3215], ["N", "2i", 0.0696, 0.6622, 0.6743], ["N", "2i", 0.1258, 0.6173, 0.8717], ["H", "2i", -0.0378, 0.6754, 0.0754], ["H", "2i", 0.0627, 0.9279, 0.2694], ["H", "2i", 0.1751, 0.51, 0.0543], ["H", "2i", 0.1817, 0.6996, 0.0336], ["H", "2i", 0.1794, 0.4875, 0.3183], ["H", "2i", 0.1805, 1.0145, 0.8396], ["H", "2i", 0.2791, 0.8134, 0.5533], ["H", "2i", 0.3137, 0.4793, 0.5562], ["H", "2i", 0.2829, 0.9078, 0.3916], ["H", "2i", 0.3359, 0.1161, 0.7892], ["H", "2i", 0.3786, 0.7037, 0.3968], ["H", "2i", 0.3245, 0.3173, 0.2176], ["H", "2i", 0.3862, 0.4197, 0.8133], ["H", "2i", 0.4013, 0.3713, 0.3431], ["H", "2i", 0.405, 0.2043, 0.5311], ["H", "2i", 0.3955, 0.938, 0.7101], ["Br", "2i", 0.4458, 0.8125, 0.0447]], "relaxed_in": "r²SCAN+rVV10", "starting_structure": "a measured one from the Crystallography Open Database"}, "values": {"band_gap_eV": 4.45, "gap_type": "indirect", "valence_top_at": "zone-boundary point k = (0.5, 0, 0.5)", "conduction_bottom_at": "zone-boundary point k = (0, 0, 0.5)", "least_direct_gap_eV": 4.49, "least_direct_gap_at": "zone-boundary point k = (0.5, 0, 0.5)", "band_gap_with_spin_orbit_eV": 4.43}, "ground_state": {"method": "r²SCAN+rVV10", "program": "dft", "energy_above_hull_meV_per_atom": 172, "band_gap_eV": 3.54, "magnetic_order": "none"}, "notes_on_the_results": {"notes": ["The gap with spin–orbit coupling is HSE06's, less the 0.02 eV that the coupling takes from the gap in r²SCAN on this structure."]}, "run_times": {"this_property": ["HSE06 single point with band energies (66 atoms, 12 k-points, bands at 6 k-points): 61 s on 32 vCPUs (Intel Xeon).", "r²SCAN single point, 2 runs (66 atoms): 13 s (18 k-points) and 26 s (75 k-points) on 16 vCPUs.", "r²SCAN single point with band energies, 3 runs (66 atoms, 18 k-points): from 15 s (bands at 45 k-points) to 39 s (bands at 30 k-points) on 16 vCPUs, summing to 71 s.", "r²SCAN+SOC single point with band energies (66 atoms, 18 k-points, with a search for the band edges over many further k-points): 18 s on 16 vCPUs (AMD EPYC).", "Together these used 67 vCPU-minutes.", "Of these, the runs added for a study of the band edges with spin–orbit coupling (methods run: r²SCAN, r²SCAN+SOC) used 34 vCPU-minutes.", "A calculation may also rest on runs that weren't added for it."]}}